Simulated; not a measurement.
{"formula": "Mg2Ni3Sn", "space_group": "P6_3/mmc", "property": "electric field gradients and quadrupole couplings", "method": {"name": "r²SCAN", "program": "our DFT code", "known_error": "In our tests on 74 crystals, 83 quadrupole couplings of various elements lay typically 10% from the measured ones, and within 25% four times in five, though small ones can be far off."}, "notes": ["The gradients are for atoms at rest. Vzz is the tensor's principal value of largest size. A coupling is the size of eQVzz/h, for the isotope's tabulated quadrupole moment Q (Stone, IAEA, INDC(NDS)-0833, 2021).", "Spin–orbit coupling is left out, which can move the gradients at and beside Sn. In our tests it moved some heavy elements' by next to nothing, and Bi's in Bi₂Se₃ by over half.", "The gradient at Ni is less sure than the known error says. In our repeats of gradients over 0.3 × 10²¹ V/m² that passed our other checks, our DFT code's and VASP's sizes differed by over a quarter at 17 of 48 sites of Ni and 12 of 44 of Ir, against 4% of all others."], "caution": "Some of these results are doubtful; see the notes after them.", "structure": {"cell": {"a": 5.098, "c": 7.92}, "sites": [["Mg", "4f", "1/3", "2/3", 0.0693], ["Ni", "6h", 0.8218, 0.6436, 0.25], ["Sn", "2a", 0, 0, 0]], "relaxed_in": "r²SCAN", "starting_structure": "a calculated one from the Open Quantum Materials Database"}, "values": {"sites": {"Mg": {"Vzz_1e21_V_per_m2": -0.78, "asymmetry": 0.0, "Vzz_axis": "along c (towards a neighbouring Mg)", "isotope": "25Mg", "quadrupole_coupling_size_MHz": 3.77, "highest_NQR_line_MHz": 1.13}, "Ni": {"Vzz_1e21_V_per_m2": -1.71, "asymmetry": 0.51, "isotope": "61Ni", "quadrupole_coupling_size_MHz": 6.71, "highest_NQR_line_MHz": 3.5}, "Sn": {"Vzz_1e21_V_per_m2": -14.6, "asymmetry": 0.0}}}, "ground_state": {"method": "r²SCAN", "program": "our DFT code", "energy_above_hull_meV_per_atom": 7, "magnetic_order": "none"}, "notes_on_the_results": {"notes": ["At Ni and Sn, a coarser mesh of k-points may change the gradient by up to a quarter, or by 0.04 × 10²¹ V/m² where it is small."]}, "run_times": {"this_property": ["Our DFT code, r²SCAN single point with electric field gradients (12 atoms, 1,352 k-points): 10 s on 16 vCPUs (AMD EPYC).", "Our DFT code, r²SCAN single point with electric field gradients (12 atoms, 700 k-points): 27 s on 4 vCPUs (Intel Xeon).", "Together these used 4.5 vCPU-minutes."]}}